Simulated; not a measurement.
{"compound": "Sc(C5HMe4)3", "formula": "C27H39Sc", "g_per_mol": 408.6, "ligands_with_charges_guessed_from_their_bond_lengths": {"C5HMe4": "Cc1c(C)c(C)[cH-]c1C, bound by 5 C in the start"}, "crystal": "This packing is hypothetical. The start is the measured structure of Lu(C5HMe4)3 (at 158 K, Evans et al., 2005, doi:10.1021/om050709k; COD 4076178), with its Lu replaced by Sc. A real crystal of the compound, if there is one, may pack or join in another way, which would probably make it less volatile. As it's used here, it's in R-3 and is made of molecules, with 2 C27H39Sc in a primitive cell.", "method": "Plane-wave PAW DFT in VASP 6.6.1, at 520 eV, without spin–orbit coupling. rev-vdW-DF2 relaxed the crystal, with its cell and in its starting symmetry unless a mode at Γ proved clearly unstable, and the free molecule. r²SCAN-D4, r²SCAN+rVV10 and, in all but the dearest crystals, PBE0-D4 are single points on those structures. The compound is taken to stay this crystal and to evaporate whole: melting, other crystal forms, the loss of a ligand and decomposition weren't calculated, so a value doesn't show that it can be sublimed. Each molecule is in a cube that keeps it over 9 Å from its images, with a dipole correction. The crystal's k-mesh is 2×2×2 for its energies, in a primitive cell of 10.4×10.4×10.4 Å, and repeats over at least 10.5 Å for its relaxation. PBE0's exact exchange is cut off at 7 Å in both phases. No larger or smaller molecule was tried in the vapour. Every method shares rev-vdW-DF2's harmonic vibrations. The crystal has no thermal expansion or disorder, which overstates the entropy of sublimation and the pressure. The gas is ideal, with one conformer and any mirror image. Above its melting point the real pressure is the liquid's, which is lower. The vibrations come from finite differences, of 0.007 Å in the gas and 0.007 Å in the crystal, in a cell of 134 atoms at one k-point, with Phonopy and no dipole–dipole correction. Imaginary modes count as real, and none as under 8 cm⁻¹. By our own approximation, each group that can turn has a weak further spring, so that its entropy tends to a free rotor's and doesn't grow without limit.", "known_errors": ["In a check against measurements, rev-vdW-DF2 met our marks for enthalpies and temperatures, but missed our mark for changes between like compounds. They're mostly halides, carbonyls, cyclopentadienyls and β-diketonates, with no amide or alkoxide. Some vibrations, single points and gases' shapes were redone after its first scores.", "On 69 measured crystals the enthalpy's mean error was 13% in rev-vdW-DF2, 13% in r²SCAN-D4, 19% in r²SCAN+rVV10 and 11% in PBE0-D4, with biases of +8%, +3%, +17% and +3%. Part of that is the measurements', as two of one compound differ by 13% on average, in the 39 that have several. In rev-vdW-DF2 the change between 92 like pairs was off by 14 kJ/mol (81% of its mean size), with the right sign in 40 of the 53 changes of 10 kJ/mol or more.", "On 29, the kelvins at which a measured pressure is reached were off by 8%, 12%, 8% and 12%, in that order of methods, and the pressures by a mean 1.0, 1.6, 1.0 and 1.7 powers of ten. For the 16 metal-organics, hypothetical packings included, log10 of the calculated pressure over the measured one averaged +1.2, +1.9, +0.1 and +2.4, and 9 M(acac)3's entropies of sublimation were 12 to 20% too high, which r²SCAN+rVV10's high enthalpies offset.", "Hypothetical packings were off by 24% in 25 enthalpies and 15% in 6 temperatures, in rev-vdW-DF2. The worst temperature, ZrBr4's, was off by -44%.", "A second DFT program, our DFT code, repeated 44 early crystals' static energies on the same structures. It differed by a mean 1.5% in r²SCAN+rVV10, but was always lower in rev-vdW-DF2: by 4 to 7% for compounds with carbon, and by up to 18% for halides.", "In small crystals, 680 eV (six tested) or finer grids (five) moved the static energies by 0.6% at most. Another 3 Å on the least vacuum and the mesh's least repeat (eleven) moved them by up to 0.3%, or 2% in SbI3. A larger cell for the vibrations moved six crystals' entropies by up to 1.6%, and their lowest optical modes by up to 7%, but in 39 whose first cell had forces of over 0.04 eV/Å it moved the entropy by up to 6%, and in 17 of those a low mode by 10 to 58%. ", "For a random 30 early molecules of over 35 atoms, a longer search of the gas's shapes, from another seed, gained at most 0.6 kJ/mol (0.3% of the static energy). "], "spin": {"net_unpaired_electrons": "0", "about": "The lowest that was found in r²SCAN, for the molecule in its starting shape. It's held in both phases, with the crystal's molecules parallel.", "others_in_kJ_per_mol_above_it": {"2": 152}}, "sublimation": [{"change": "Sc(C5HMe4)3, crystal → Sc(C5HMe4)3, gas", "static_energy_kJ_per_mol": {"rev-vdW-DF2": 151.8, "r²SCAN-D4": 133.1, "r²SCAN+rVV10": 158.7, "PBE0-D4": 121.3, "range": "37.4 kJ/mol, 26% of their mean size"}, "enthalpy_at_298_K_kJ_per_mol": {"rev-vdW-DF2": 146.5, "r²SCAN-D4": 127.8, "r²SCAN+rVV10": 153.5, "PBE0-D4": 116.1, "range": "37.4 kJ/mol, 28% of their mean size"}, "entropy_at_298_K_and_1_bar_J_per_mol_K": 240, "zero_point_change_kJ_per_mol": -4.7}], "vapour_pressure_over_the_crystal": {"°C": [25, 175, 225, 275], "log10_Pa": {"r²SCAN-D4": [-4.9, 2.6, 4.0, 5.2], "r²SCAN+rVV10": [-9.4, 1.3, 2.8], "PBE0-D4": [-2.8, 3.9, 5.3, 6.3]}, "K_at_which_it_is_133_Pa_(1_Torr)": {"rev-vdW-DF2": 500, "r²SCAN-D4": 435, "r²SCAN+rVV10": 525, "PBE0-D4": 394, "range": "131 K, 28% of their mean size"}}, "parts_of_the_first_static_energy_kJ_per_mol": {"parting_the_rigid_molecules_in_rev-vdW-DF2": 156.6, "their_relaxing_in_the_gas_in_rev-vdW-DF2": -4.9, "the_D4_term_of_r²SCAN-D4": 91.7, "the_D4_term_of_PBE0-D4": 144.2}, "in_rev-vdW-DF2": {"mean_bonds_Å": {"relaxed_crystal": {"Sc–C": 2.634}, "gas": {"Sc–C": 2.64}}, "crystal": {"density_g_per_cm3": 1.23, "short_contacts_between_molecules_Å": {"C···H": 2.66, "H···H": 2.13, "C···C": 3.48}, "lowest_optical_modes_at_Γ_cm-1": "43 43 45 45 49 49 58 60 60 72 72 80", "space_group": "R-3", "hall_symbol": "-R 3", "cell_Å_and_degrees": [15.149, 15.149, 16.646, 90.0, 90.0, 120.0], "fractional_sites": "Sc 0.0000 0.0000 0.2486; C 0.5144 0.3488 0.4262; C 0.8486 0.0197 0.4044; C 0.6699 0.5700 0.4842; C 0.0045 0.2408 0.3413; C 0.8307 0.9867 0.2489; C 0.8776 0.0456 0.1789; C 0.8779 0.0476 0.3179; C 0.9494 0.1463 0.2050; C 0.9493 0.1478 0.2901; H 0.1808 0.7451 0.7263; H 0.4375 0.2817 0.4217; H 0.5666 0.3301 0.3934; H 0.8056 0.0555 0.4279; H 0.9158 0.0454 0.4438; H 0.8002 0.9370 0.4124; H 0.6213 0.6040 0.4724; H 0.6876 0.5494 0.4255; H 0.7418 0.6307 0.5101; H 0.9726 0.2918 0.3336; H 0.0861 0.2874 0.3263; H 0.9989 0.2220 0.4057; H 0.7667 0.9095 0.2489"}, "gas": {"Sc(C5HMe4)3": {"search": "The learned potential OrbMol-v2 relaxed 32 shaken starts, with any groups turned, and no other isomer tried. DFT relaxed the shape that it has in the crystal's start, and the potential's lowest. They ended within 0.3 kJ/mol.", "ligand_atoms_at_bonding_distance": "Sc has 15 C", "dipole_D": 0.02, "symmetry_within_0.3_Å": {"symmetry_number": 3}, "lowest_modes_cm-1": "49 49 56 56 64 68 83 83 84 88 88 97", "structure_Å": "Sc 0.000 0.000 0.000; C 0.813 -2.555 -2.337; C 0.163 2.584 -2.440; C -1.971 -2.844 0.825; C -2.621 2.295 0.722; C 2.132 -2.309 1.666; C 1.483 2.830 1.564; C 3.509 -1.172 -1.444; C 3.115 1.950 -1.506; C -2.719 -1.972 -2.119; C -3.114 1.149 -2.181; C -0.199 -1.539 3.656; C -0.593 1.583 3.594; C 0.097 -0.037 -2.453; C -2.156 -0.250 1.147; C 2.059 0.286 1.306; C 0.994 -1.082 -2.100; C 0.704 1.212 -2.145; C -2.102 -1.425 0.348; C -2.392 0.870 0.302; C 1.543 -0.935 1.820; C 1.253 1.360 1.774; C 2.210 -0.467 -1.671; C 2.032 0.936 -1.699; C -2.415 -1.038 -0.991; C -2.593 0.365 -1.019; C 0.472 -0.599 2.704; C 0.295 0.803 2.676; H 1.485 -2.912 -3.139; H -0.214 -2.789 -2.645; H 1.042 -3.163 -1.444; H 0.729 3.064 -3.258; H 0.229 3.264 -1.572; H -0.888 2.542 -2.751; H -2.922 -3.392 0.699; H -1.707 -2.887 1.889; H -1.206 -3.413 0.267; H -3.677 2.584 0.580; H -2.019 3.014 0.139; H -2.381 2.443 1.783; H 2.570 -2.660 2.618; H 2.932 -2.320 0.915; H 1.383 -3.064 1.369; H 1.815 3.316 2.499; H 0.571 3.363 1.241; H 2.258 3.010 0.809; H 4.171 -1.048 -2.321; H 3.371 -2.253 -1.297; H 4.071 -0.783 -0.577; H 3.791 1.960 -2.381; H 3.751 1.747 -0.628; H 2.712 2.968 -1.401; H -3.812 -2.056 -2.264; H -2.344 -2.988 -1.925; H -2.305 -1.638 -3.085; H -4.193 0.952 -2.324; H -2.625 0.891 -3.136; H -3.004 2.233 -2.029; H 0.212 -1.409 4.675; H -0.038 -2.591 3.378; H -1.286 -1.374 3.738; H -0.169 1.599 4.615; H -1.606 1.156 3.688; H -0.698 2.630 3.274; H -0.868 -0.168 -2.927; H -2.083 -0.219 2.227; H 2.951 0.387 0.699"}}}, "run_times": ["r²SCAN single point on a molecule, to choose its spin, in VASP, 2 runs (67 atoms): 75 to 97 s each on 32 vCPUs (AMD EPYC, Intel Xeon).", "rev-vdW-DF2 relaxation of a crystal and its cell in VASP (134 atoms): 729 s on 16 vCPUs (AMD EPYC).", "rev-vdW-DF2 force constants of a crystal by finite differences in VASP (134 atoms): 4,747 s on 16 vCPUs (AMD EPYC).", "phonons and free energies from the force constants, in Phonopy (134 atoms): 4 s on 4 vCPUs (AMD EPYC).", "single points on a crystal, up to r²SCAN+rVV10, in VASP (134 atoms): 610 s on 16 vCPUs (AMD EPYC).", "single points on a crystal, up to PBE0, in VASP (134 atoms): 4,112 s on 16 vCPUs (AMD EPYC).", "rev-vdW-DF2 single point on a molecule in its crystal's shape, in VASP (67 atoms): 146 s on 32 vCPUs (Intel Xeon).", "a search of a molecule's shapes, with the learned potential OrbMol-v2 (67 atoms): 367 s on 8 vCPUs (AMD EPYC).", "rev-vdW-DF2 relaxation of a molecule in VASP, 2 runs (67 atoms): 714 to 1,027 s each on 32 vCPUs (AMD EPYC).", "rev-vdW-DF2 force constants of a molecule by finite differences in VASP, 3 runs (67 atoms): 1,074 to 2,281 s each on 32 vCPUs (AMD EPYC, Intel Xeon).", "single points on a molecule, up to r²SCAN+rVV10, in VASP (67 atoms): 489 s on 32 vCPUs (AMD EPYC).", "single points on a molecule, up to PBE0, in VASP (67 atoms): 281 s on 32 vCPUs (AMD EPYC)."]}